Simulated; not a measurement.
{"formula": "Ni2.25Fe0.75P", "space_group": "I-4", "property": "random alloy", "of": {"alloy": "(Ni1-xFex)3P", "x": 0.25}, "method": {"name": "r²SCAN on a special quasirandom cell of 64 atoms, at 0 K and without the entropy of mixing", "program": "The DFT code, and icet 4.0 for the arrangement", "known_error": "We have no test on such alloys, and in our tests on eight alloys of two metals, the mixing energy missed the measured or fitted one by 17 meV per atom on average, and by 48 in Cu–Au."}, "notes": ["In our tests on metals, r²SCAN made strong magnets' moments 14% too large on average, and gave moments to many that have no magnetic order, which can also shift a mixing energy.", "Without a U, r²SCAN's gap in a compound with moments on an open d shell can be several times too narrow, or missing.", "Fe is spread evenly over 3 kinds of site, though real atoms may prefer one.", "r²SCAN puts the magnetic metals Cr, Fe and Co too low in energy beside many of their compounds, so one that has been made can seem unstable, most of all where that element is among its competing phases. In our tests, the formation energies of CoSb, Co₂P, Zr₂Co, HfCo₂, FeGe, FeSi and Cr₃Si lay about 0.1 to 0.2 eV per atom above measured ones, but those of Pt's alloys with Cr or Fe (CrPt₃, FePt, FePt₃ and Fe₃Pt) lay about as far below."], "values": {"mixing_energy_meV_per_atom": 22.5, "interaction_parameter_eV_per_shared_site": 0.16, "formation_energy_eV_per_atom": -0.372, "net_spin_moment_μB_per_atom": 0.53, "mean_sizes_of_spin_moments_in_atomic_spheres_μB": {"Ni": 0.14, "Fe": 2.52}, "density_g_per_cm3": 7.8, "volume_Å3_per_atom": 10.91, "volume_above_vegards_law_percent": 0.9}, "structure": {"cell": {"a": 8.947, "c": 4.36}, "sites": [[{"Ni": 0.75, "Fe": 0.25}, "8g", 0.0309, 0.1369, 0.231], [{"Ni": 0.75, "Fe": 0.25}, "8g", 0.0783, 0.6091, 0.0136], [{"Ni": 0.75, "Fe": 0.25}, "8g", 0.171, 0.7197, 0.4974], ["P", "8g", 0.0456, 0.2129, 0.7337]], "relaxed_in": "r²SCAN", "starting_structure": "one between the relaxed Ni3P and Fe3P, both begun in the structure of Ni3P, which is a measured one from the Crystallography Open Database"}, "ground_state": {"method": "r²SCAN", "program": "dft", "energy_above_hull_meV_per_atom": 38}, "notes_on_the_results": {"notes": ["Among measured and predicted phases the hull is of Ni2P (Fm-3m), Ni12P5 (I4/m) and Fe8Ni (I4/mmm), and lies 16 meV per atom below the end members in this structure, from which the mixing energy is taken.", "The mixing energy takes the end members on the cell's own k-points, and would be 22.5 meV per atom with them on their usual meshes. In our tests on small cells of metals, the k-points left errors of up to 4 meV per atom in the mixing energy.", "The cell's spins were started in the ferromagnetic order that was found for Fe3P. No other start was tried, so a lower state may exist, and a real alloy's spins may be disordered. The mixing energy is taken from each end member's own lowest state, which for Ni3P has no moments.", "The structure is the supercell's average, in Ni3P's symmetry, and the atoms lie up to 0.11 Å from its sites. A learned potential took the relaxation's first steps, and DFT finished it.", "The formation energy is relative to ferromagnetic fcc Ni, ferromagnetic bcc Fe and black P (measured enthalpies usually start from red P or else from white P, which lies higher).", "The Ni₂P on the hull lies 33 meV per atom below a measured form, which is in space group P-62m (COD 1537576)."]}, "run_times": {"this_property": ["r²SCAN single point, 9 runs (16 atoms): from 16 s (192 k-points, light settings) to 3.5 min (648 k-points) on 4 vCPUs, summing to 10 min.", "r²SCAN single point, 2 runs (32 atoms, spin-polarised, light settings): 26 s (90 k-points) and 97 s (96 k-points) on 16 vCPUs.", "r²SCAN single point (32 atoms, 96 k-points, spin-polarised, light settings): 5 s on one H100 GPU.", "r²SCAN relaxation (16 atoms, 320 k-points, 5 steps): 30 s on 16 vCPUs (AMD EPYC).", "r²SCAN single point with band energies (16 atoms, 320 k-points, bands at 193 k-points): 19 s on 16 vCPUs (AMD EPYC).", "The learned potential PET-OMat, first guess at the structure, which DFT may not use (16 atoms): 10 s on 4 vCPUs (AMD EPYC).", "r²SCAN single point, 3 runs: from 15 s (16 atoms, 180 k-points, light settings) to 43 s (32 atoms, 24 k-points, spin-polarised) on 4 vCPUs (AMD EPYC), summing to 75 s.", "r²SCAN single point, 28 runs: from 10 s (16 atoms, 180 k-points, spin-polarised, light settings) to 9.9 min (64 atoms, 168 k-points, spin-polarised) on 16 vCPUs (AMD EPYC), summing to 21 min.", "r²SCAN relaxation, 5 runs (spin-polarised): from 47 s (16 atoms, 192 k-points, 10 steps) to 11 min (64 atoms, 60 k-points, 7 steps) on 16 vCPUs (AMD EPYC), summing to 17 min.", "r²SCAN single point with band energies (16 atoms, 648 k-points, bands at 193 k-points, spin-polarised): 60 s on 16 vCPUs (AMD EPYC).", "The learned potential PET-OMat, relaxations of the shaken end members, with the choice of their supercell (64 atoms): 28 s on 4 vCPUs (AMD EPYC).", "icet and the learned potential PET-OMat, search for a special quasirandom structure, and its relaxation to start DFT from (64 atoms): 45 s on 4 vCPUs (AMD EPYC).", "Together these used 12 vCPU-hours and 5 s of an H100.", "Its runs, timed or not, include those on its pure end members."]}}